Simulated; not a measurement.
{"formula": "CaAgAu2", "space_group": "Pmmn", "property": "relaxed structure and formation energy", "method": {"name": "r²SCAN", "program": "our DFT code", "known_error": "On alloys and other crystals with few anions or none in our tests, it missed measured formation enthalpies by 0.05 eV per atom and volumes by 1.5% on average. Its competing phases and elements may have used any of our builds. Put on one zero, their energies agreed within 0.13 meV per atom in nine of ten, but about one magnetic run in fifty ended in another state."}, "notes": ["A learned potential took the relaxation's first steps, and DFT finished it. No distortion of lower symmetry was looked for, except any that an order of spins or orbitals brings, so the crystal may be unstable against one.", "The values with spin–orbit coupling rest on a further run, with no atom moved. All the others leave it out. In our tests on six compounds, our DFT code and VASP differed by 0.01 eV per atom on average in the coupling's effect on the formation energy.", "The hull is built from a list of measured and predicted phases of these elements, in the same method. Most of those were relaxed by a learned potential and then loosely by DFT, which in a few left the potential's cell as it was.", "In our tests the cohesive energies of 22 transition metals missed by 0.4 eV per atom on average, and a compound carries its elements' errors in proportion.", "The states at the Fermi level are averaged over about 0.1 eV.", "The formation energy is relative to fcc Ca, fcc Ag and fcc Au.", "Our list of phases has no other structure of this formula, so none was compared."], "values": {"formation_energy_eV_per_atom": -0.51, "energy_above_hull_meV_per_atom": 63, "cohesive_energy_eV_per_atom": 3.46, "band_gap_eV": 0.0, "states_at_fermi_level_per_eV_per_atom": 0.28, "unenhanced_sommerfeld_coefficient_mJ_per_K2_per_mol_of_atoms": 0.67, "density_g_per_cm3": 11.15, "volume_Å3_per_atom": 20.18, "magnetic_order": "none", "formation_energy_with_spin_orbit_eV_per_atom": -0.496, "band_gap_with_spin_orbit_eV": 0.0, "states_at_fermi_level_with_spin_orbit_per_eV_per_atom": 0.28, "dimensions_of_bonding": 3, "is_polar": false, "nearest_neighbours_Å": {"Ag–Au": 2.93, "Ca–Au": 3.02}, "neighbours": {"Ca": "8 Au at 3.02 Å and 4 Ag (2 at 3.17 and 2 at 3.22 Å) [anticuboctahedron]", "Ag": "8 Au (2 at 2.93, 4 at 2.96 and 2 at 3.16 Å) and 4 Ca (2 at 3.17 and 2 at 3.22 Å) [anticuboctahedron]", "Au": "4 Ag (1 at 2.93, 2 at 2.96 and 1 at 3.16 Å), 4 Ca at 3.02 Å and 4 Au (2 at 3.09, 1 at 3.16 and 1 at 3.26 Å) [anticuboctahedron]"}, "lowest_mixture_of_other_formulas": [{"formula": "CaAu2", "space_group": "Imma", "share_of_atoms": 0.75, "formation_energy_eV_per_atom": -0.763, "structure_is_from": "the Materials Project"}, {"formula": "Ag", "share_of_atoms": 0.25}], "energy_above_that_mixture_meV_per_atom": 63}, "structure": {"origin_choice": 2, "cell": {"a": 4.882, "b": 6.426, "c": 5.146}, "sites": [["Ca", "2a", 0.25, 0.25, 0.1826], ["Ag", "2b", 0.25, 0.75, 0.2097], ["Au", "4e", 0.25, 0.0039, 0.6835]], "relaxed_in": "r²SCAN", "before_relaxation": {"source": "a calculated one from the Alexandria database", "space_group": "Pmmn", "origin_choice": 2, "cell": {"a": 4.975, "b": 6.324, "c": 5.249}, "sites": [["Ca", "2a", 0.25, 0.25, 0.1778], ["Ag", "2b", 0.25, 0.75, 0.2032], ["Au", "4e", 0.25, 0.0021, 0.6802]]}}, "notes_on_the_results": {"notes": ["No lower state came from starting with parallel spins."]}, "run_times": {"relaxation_and_ground_state": ["The learned potential PET-MAD, first guess at the structure, which DFT may not use (8 atoms): 11 s on 4 vCPUs (AMD EPYC).", "Our DFT code, r²SCAN single point, 5 runs (8 atoms): from 10 s (200 k-points, light settings) to 28 s (560 k-points) on 4 vCPUs (AMD EPYC), summing to 90 s.", "Our DFT code, r²SCAN relaxation, 2 runs (8 atoms): 8 s (240 k-points, 7 steps) and 19 s (560 k-points, 6 steps) on 16 vCPUs (AMD EPYC).", "Our DFT code, r²SCAN single point with band energies (8 atoms, 280 k-points, bands at 250 k-points): 9 s on 16 vCPUs (AMD EPYC).", "Our DFT code, r²SCAN single point with density of states (8 atoms, 108 k-points, 864-point k-mesh for the density of states): 21 s on 4 vCPUs (AMD EPYC).", "Our DFT code, r²SCAN+SOC single point with density of states (8 atoms, 108 k-points, 864-point k-mesh for the density of states): 28 s on 16 vCPUs (AMD EPYC).", "Together these used 25 vCPU-minutes."]}}